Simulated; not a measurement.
{"formula": "CaPtN", "space_group": "P4_2/mmc", "property": "orbital make-up of the electronic states", "method": {"name": "r²SCAN, with Löwdin's projections of the states", "program": "our DFT code", "known_error": "In our tests on 61 crystals, our DFT code and VASP agreed within 0.05 eV on a centre and 1 point on a share nine times in ten, but another choice of orbitals often changes a share by 10 to 60% of itself, and typically moves a centre by 0.1 eV, or by 0.3 for an early metal's d and 0.7 for a metal's p."}, "notes": ["Our DFT code projects the states on free atoms' orbitals, made orthogonal by Löwdin's method, and our own script averages over energy, so counts and shares are approximate.", "A shell's centre is the mean energy of the middle 80% of its filled states, over all its element's atoms, and its marks are the means around their 10% and 90% points. Its count includes its share of the bonds, so a formally empty shell has one too.", "What a shell has below the lowest energy that is counted, as in the 2s bands of N, O and F, is left out, so its count can be short.", "Energies are from the Fermi level, and states are counted down to −12 eV. A shell may have gaps between its marks, so its centre is a mean and needn't be a level. Weight in a distant band can pull a mark far out, and the centre too.", "Densities of states are of both spins, and are converged to about 5%, except beside narrow peaks and in dips. Those at the Fermi level are averaged over about 0.1 eV, so beside a steep edge they take in its tail.", "The rest of the states lies in shells that aren't named, such as most elements' outer s, or in no orbital, as between the atoms. Most metals' empty p shells aren't projected on, so their neighbours' counts and shares take in part of that weight.", "The empty d shell of Ca is projected on for the shares, and not for the counts.", "The d shell of Ca is wide enough to take in part of the neighbours' states, so its weight at the Fermi level can be too high.", "These states are calculated without spin–orbit coupling, which would split Pt 5d."], "structure": {"cell": {"a": 3.783, "c": 7.047}, "sites": [["Ca", "2e", 0, 0, 0.25], ["Pt", "2b", 0.5, 0.5, 0], ["N", "2c", 0, 0.5, 0]], "relaxed_in": "r²SCAN", "starting_structure": "a calculated one from the Alexandria database"}, "values": {"filled_shells": {"Pt 5d": {"electrons_per_atom": 8.6, "centre_eV": -3.96, "lower_mark_eV": -6.6, "upper_mark_eV": -1.9}, "N 2p": {"electrons_per_atom": 4.4, "centre_eV": -4.99, "lower_mark_eV": -7.9, "upper_mark_eV": -1.4}}, "states_at_the_fermi_level_per_eV_per_atom": 0.29, "mean_states_per_eV_per_atom_in_ranges_from_the_fermi_level": {"−1.5 to 0 eV": 0.28, "−0.3 to 0 eV": 0.28, "0 to 0.3 eV": 0.31, "0 to 1.5 eV": 0.31}, "shares_at_the_fermi_level_percent": {"Pt 5d": 39, "N 2p": 35, "Ca 3d": 17, "the rest": 9}, "states_at_the_fermi_level_per_eV_per_atom_of_its_element": {"Ca 3d": 0.15, "Pt 5d": 0.34, "N 2p": 0.31}}, "ground_state": {"method": "r²SCAN", "program": "our DFT code", "energy_above_hull_meV_per_atom": 0, "magnetic_order": "none"}, "notes_on_the_results": {"notes": ["Within 1.5 eV of the Fermi level the density of states, per eV and atom and averaged over about 0.1 eV, is highest (0.54) at +0.60 eV. It stays above half of that from −0.18 to +0.83 eV. Within 1.5 eV of the Fermi level it is lowest (0.12) at +1.00 eV."]}, "run_times": {"this_property": ["Our DFT code, r²SCAN single point with density of states, 2 runs (6 atoms, 405 k-points, 2,890-point k-mesh for the density of states): 20 to 22 s each on 4 vCPUs (AMD EPYC).", "Of these, the runs added for the analysis of the shells (methods run: r²SCAN) used 80 vCPU-seconds.", "Of these, the runs added for the analysis of the Fermi level (methods run: r²SCAN) used 88 vCPU-seconds.", "A calculation may also rest on runs that weren't added for it."]}}